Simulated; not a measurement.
{"formula": "Cu2GaAlTe4", "space_group": "I-4", "property": "second-order optical susceptibility", "method": {"name": "r²SCAN perturbation theory to third order, for the electrons at low frequency with the ions held, on the structure from r²SCAN+rVV10", "program": "The DFT code, with our own scripts for the figures over directions", "known_error": "In our tests on CdTe, ZnGeP₂, GaAs and ZnO, whose gaps in r²SCAN are under 1.5 eV, the largest entries were 1.2, 1.2, 1.35 and 3.2 times those measured with infrared light (ZnO's by Zu et al., arXiv:2304.14532), and a smaller entry was far rougher."}, "notes": ["The response has local fields but no excitons, and keeps r²SCAN's own gap, which is about 1.0 eV on its k-mesh, though a mesh can miss the band edges.", "d is half of χ⁽²⁾, in Voigt's notation with x, y and z along a, b and c. Symmetry, and Kleinman's at low frequency, gives the entries that aren't listed, and all change sign in the inverted crystal.", "A powder's d is Kurtz and Perry's root mean square over orientations, which ignores phase matching. The largest d is a size, without its sign.", "Miller's ratio is the powder's d over the cube of the mean linear susceptibility.", "A direction in square brackets is a lattice vector's.", "The values leave out spin–orbit coupling.", "The remaining notes are on the crystal's structure and ground state.", "r²SCAN+rVV10 puts Cu's and Ag's filled d levels too high, so such a compound's gap is typically 0.6 to 1.1 eV too narrow, and can close.", "With spin–orbit coupling a gap in r²SCAN+rVV10 is usually too narrow, so it needn't be nearer the real one than the gap without."], "caution": "Some of these results are doubtful; see the notes after them.", "structure": {"cell": {"a": 6.009, "c": 11.951}, "sites": [["Cu", "2a", 0, 0, 0], ["Cu", "2c", 0, 0.5, 0.25], ["Ga", "2b", 0, 0, 0.5], ["Al", "2d", 0, 0.5, 0.75], ["Te", "8g", 0.2395, 0.2497, 0.1253]], "relaxed_in": "r²SCAN+rVV10", "starting_structure": "a calculated one from the Open Quantum Materials Database"}, "values": {"powder_d_pm_per_V": 88.2, "largest_d_with_pump_and_harmonic_polarised_alike_pm_per_V": 121, "light_polarised_for_that_d": "along [221]", "d_pm_per_V": {"d14": 104, "d31": -1.44}, "refractive_indices_for_light_polarised": {"across c": 3.163, "along c": 3.16}, "miller_ratio_pm_per_V": 0.121}, "ground_state": {"method": "r²SCAN+rVV10", "program": "dft", "energy_above_hull_meV_per_atom": 1, "magnetic_order": "none"}, "notes_on_the_results": {"notes": ["The k-points, the basis and the real-space grids leave an error of up to about 10% of the largest entry of χ⁽²⁾. That is the program's own bound, whose part from the k-points was 2 to 25 times the true error in our tests. Where copper's 3d shell is filled, it lies too high in r²SCAN, which tends to make the gap far too narrow, so the electrons' response may be several times too large."]}, "run_times": {"this_property": ["r²SCAN DFPT Raman tensors and χ⁽²⁾ with their ground state (8 atoms, 4×4×4 k-mesh, 640-point k-mesh for the field's response in a reduced basis): 89 min on 16 vCPUs (Intel Xeon)."]}}